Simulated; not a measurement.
{"formula": "Mg5Cu", "space_group": "P4/mmm", "property": "optical response and colour of a metal", "method": {"name": "r²SCAN", "program": "dft", "known_error": "In our tests on 21 metals, its reflectance near 633 nm missed the measured one by 4 percentage points in the median, but by 19 to 28 in copper, TiN and AuAl₂, and in an earlier test by 38 in VN."}, "notes": ["The spectrum is that of independent particles, without local fields or spin–orbit coupling. The free electrons' damping isn't calculated, but taken as 0.1 eV. The transitions between bands are smeared by 0.1 eV, and their lifetimes, which would smooth peaks and dips, are left out.", "A reflectance is a flat surface's at normal incidence, and the colour is that of its mirror reflection in daylight. They and ε are means over polarisations. The film is free-standing and has that mean ε, and the sunlight is AM1.5G. The sphere is far smaller than the wavelength, and a value for a range is a mean over photon energy.", "The lowest plasmon is taken as the first energy at which ε₁ rises through zero with an ε₂ under 2, or under 5 if that zero is sharp. The strongest peak of energy loss can lie far higher. Over 8 eV ε₁ often grazes zero, so the plasmon can be many eV wide, and another zero could have counted. Its energy hasn't been tested against measurement."], "caution": "The crystal's structure or ground state is in some doubt; see the notes after the results.", "structure": {"cell": {"a": 3.189, "c": 11.851}, "sites": [["Mg", "1a", 0, 0, 0], ["Mg", "2g", 0, 0, 0.3731], ["Mg", "2h", 0.5, 0.5, 0.1861], ["Cu", "1d", 0.5, 0.5, 0.5]], "relaxed_in": "r²SCAN", "starting_structure": "a calculated one from the Alexandria database"}, "values": {"unscreened_plasma_energy_of_free_electrons_eV": 7.52, "least_unscreened_plasma_energy_over_polarisations_eV": 7.02, "polarisation_of_plasmon_and_onset": "none, as they are those of the mean ε", "lowest_plasmon_eV": 11.26, "interband_onset_eV": null, "reflectance_percent": {"450 nm": 89, "550 nm": 89, "633 nm": 88, "650 nm": 88}, "permittivity_at_633_nm": {"ε1": -31, "ε2": 12}, "interband_ε2": {"0.5 eV": 109, "0.75 eV": 93, "1 eV": 44, "1.25 eV": 34, "1.5 eV": 23, "2 eV": 10, "3 eV": 2.7, "5 eV": 1.0}, "plasmonic_quality_−ε1/ε2_at_633_nm": 2.5, "colour_CIELAB": {"L*": 96, "a*": -1, "b*": 0, "C*": 1}, "sunlight_absorbed_by_an_opaque_piece_percent": 12, "daylight_through_a_10_nm_film_percent": 24, "width_of_hyperbolic_range_eV": 0.0, "absorption_of_a_small_sphere_in_water_um2_per_um3": {"400 to 700 nm": 5.8, "700 to 1350 nm": 1.5}, "mean_interband_ε2_from_800_to_2500_nm": 56}, "ground_state": {"method": "r²SCAN", "program": "dft", "energy_above_hull_meV_per_atom": 39, "magnetic_order": "none"}, "notes_on_the_results": {"notes": ["The free electrons' plasma energy is 7.52 eV (7.8 across c and 7.0 along c). With the transitions between bands, the lowest plasmon lies at 11.26 eV, where the mean ε₁ rises through zero and ε₂, with the free electrons' part, is 0.24.", "The mean ε₂ of the transitions between bands is already over 1 at 0.3 eV, the lowest energy that is looked at, so no onset is given. A clear window, in which it stays under 1 just above the plasmon, is looked for only where the plasmon lies under 5 eV.", "At 633 nm, depending on the polarisation, it reflects 87% across c and 91% along c, a contrast of 4 points.", "The absorption of a small sphere of it in water has no strong, clear peak between 0.5 and 5 eV, but rises to 442 μm² per μm³ by 5 eV. The sphere's plasmon needs ε₁ near −3.5 and a small ε₂.", "The remaining notes are on the crystal's structure and ground state.", "Learned potentials relaxed some other structures of this formula and put them higher, and DFT didn't calculate them, so one may still be lower."]}, "run_times": {"this_property": ["r²SCAN single point with independent-particle optics (6 atoms, 484 k-points, 242-point k-mesh for the optics, 73 bands, k·p interpolation between the k-points): 61 s on 4 vCPUs (AMD EPYC)."]}}